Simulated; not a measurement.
{"title": "Selective deposition: binding and first reactions of RuCp₂ [bis(cyclopentadienyl)ruthenium] on TiN(111), with a full layer of O in the places of the next N, and H on one O in three", "notation": "A star marks what is bound to the surface. Cp is cyclopentadienyl.", "series": [{"series": "Selective deposition: RuCp₂ [bis(cyclopentadienyl)ruthenium] on each surface", "what_changes": "the surface"}, {"series": "Selective deposition: each precursor on TiN(111), with a full layer of O in the places of the next N, and H on one O in three", "what_changes": "the precursor"}], "method": {"slab": "The slab was cut from the bulk crystal, with 7 atomic layers, of which 4 are Ti. The lowest 3 are held at the bulk's places. A held layer of O covers its back. For this record DFT relaxed all but the 48 held atoms of the slab's 112 (Ti₄₈N₃₆H₄O₂₄), in a periodic cell of 10.35 by 10.35 Å at 120° (0.93 nm²) that is 30 Å high.", "dft": "Plane-wave PAW DFT, with a cutoff of 540 eV (around which the plane waves fade out), a 3×3 mesh of k-points shifted from Γ by 0.5 and 0.5 of a step, Gaussian smearing of 0.2 eV and a dipole correction. Each gas is one molecule in a box, at the same cutoff. Structures were converged on r²SCAN+rVV10's own forces, to 0.03 eV/Å unless a doubt says otherwise, by our optimiser, in which a learned potential only chooses the next point. Each energy is then a single point with a search for lower electronic states, magnetic ones included. The values in optB88-vdW, rev-vdW-DF2 and RPBE are such single points on r²SCAN+rVV10's structures, and not those methods' own minima or saddles. RPBE has no dispersion term, so can put a state that dispersion binds, as it does a large adsorbed molecule, far too high.", "search_for_poses": "Poses of the whole molecule were proposed by the learned potential PET-MAD-S 1.6.0 and another learned potential, from 240 starts and by brief heating. DFT relaxed 6 of the lowest. The bound state is the lowest that stayed whole, of those and of the reactions' own starts, and a lower one may exist.", "search_for_reactions": "The sorts of reaction were chosen by rule, from the molecule's groups and the face's sites. Each was searched with the potential PET-MAD (PET-MAD-S 1.6, learned from r²SCAN without spin), with D3(BJ) added, from many docked starts at a few sites of each kind and from the lowest poses, by climbing from half-made bonds and by driving them. DFT followed the likeliest paths of the likeliest sorts, going by their tops and by how firmly their products are held. A product is its own path's, and a lower one may lie at another site. A saddle has a negative curvature in DFT, and was followed down on both sides. No barrier was searched for between the gas, the bound state and a path's own start. A lower path, or another reaction altogether, may exist.", "warnings": "The optimiser's points go through the program's interface for dynamics, which can warn of a trajectory's energy whenever the search jumps to an unrelated structure. A real change of electronic state at a given structure shows against its single point, and is then listed as a doubt.", "states": "All of these are r²SCAN+rVV10's, unless a key names another method. An atom's number is its place in the cell, and a bonded neighbour is any atom within about 1.3 times the sum of the covalent radii, which at a saddle can be a mere contact. Energies count from the surface before the step, with any arriving gas far away. An imaginary wavenumber is from DFT's curvature along a direction that the optimiser's model gave, so its size is a lower limit. Atoms' moments are Hirshfeld's. Where a molecule has no bound empty level, its LUMO is a state of its box. A d band's centre is taken from 10 eV below the Fermi level to 5 eV above. The dipole is the whole cell's, and is positive where its positive end is on top. Lists of vibrations hold the other atoms still, and so can give a smaller imaginary one. Positions are those of the molecule and the atoms that hold it, with the vacuum along +z."}, "known_errors": ["This method's transition states missed our check against measurements: r²SCAN+rVV10 put 18 of 19, mostly of small molecules on silicon and metals, lower against the gas than experiments do, and was off by 0.38 eV on average (76% of their mean size, or 3.7 decades in a rate at 250 °C), and rev-vdW-DF2 by 0.30 eV (59%). A second check judged r²SCAN+rVV10's mean errors by pass marks that we fixed beforehand. Its measurements are mostly of small molecules, and its desorptions mostly of weakly bound ones, near 200 K. The 55 free-energy barriers to desorption from metals were 22% off, mostly too high, which passes, but is no better than guessing one value for all (rev-vdW-DF2 was 30% off, mostly too low, and misses). Without Au and Ag r²SCAN+rVV10's error is 32%, which would miss. The 31 on bare oxides and graphite were 18% off, which passes (rev-vdW-DF2 was 29% off, and misses). The 20 prefactors of desorption were 1.5 decades off, mostly too high, which only just passes, but is no better than guessing one value for all. The 16 free-energy barriers to a first reaction on metals were 26% off, mostly too low, which misses (rev-vdW-DF2 was 26% off, mostly too low, and misses). The 14 free-energy barriers to a layer's decomposition on metals were 51% off, mostly too high, which misses, and is no better than guessing one value for all (rev-vdW-DF2 was 50% off, and misses). The worst was four times too high, in a perfect layer that left its fragments no free site, and 3 more layers gave no value. The 10 chances that a precursor reacts at a collision were 4.2 decades off, too high in 8, which misses, and is no better than guessing one value for all (rev-vdW-DF2 was 4.0 decades off, too high in 8, and misses). About half of those references are our estimates from the dose that saturates a face, whereas the calculation is for its best site. The 12 chances that H₂ or CH₄ reacts at a collision with a metal were 1.6 decades off, too high in 12, which passes (rev-vdW-DF2 was 1.0 decades off, too high in 10, and passes). The 43 full layers' densities were 27% off, which misses. On metals the outcome was right for 42 of 43 molecules that react on heating, and 18 of 27 that leave whole, which misses. Another 5 of its slowest cases hadn't ended. No rate was checked for a precursor of Mo, Ru or Hf, on a native oxide, or for any precursor on a layer.", "In r²SCAN+rVV10, 39 bound states moved by 0.02 eV on average (1% of the binding), and by 0.2 eV at most. The tops of 34 fastest reactions moved by 0.11 eV (11% of the barrier): four were lower by 0.1 to 0.5 eV, and three were higher, the worst by 0.8 and 1.2 eV. Once a slower reaction's top fell by 0.5 eV, which made it the fastest. Both searches share their potentials and their rules for sites, so they can miss the same path.", "Outside the rates, energies are electronic ones, extrapolated to no smearing, with no zero-point, thermal or entropy terms and no spin–orbit coupling. They hold for this slab and coverage, and the slab's size wasn't varied for this case.", "The face is one ideal slab, without steps, defects or impurities other than any that its description names, and it carries one such molecule in each cell.", "These are calculated steps on ideal slabs, and no forecast of whether or where a film grows, even where the methods agree. A rule that we built on such steps called 22 of 50 published cases of selective deposition rightly (44%), where always saying “no selectivity” gets 25.", "Our oxidised TiN ends in a closed, ordered layer, in which each O is bonded to three Ti, with no terminal OH or open Ti. In r²SCAN+rVV10 at 250 °C, eight inhibitors reacted 3 to 26 decades more slowly on it than on our amorphous TiO₂, so a real, disordered oxide on TiN may be far more reactive."], "doubts": ["The full, ordered layer is an idealised ending."], "binding": {"value": {"quantity": "adsorption energy, which is negative where it binds. With its sign turned it's the barrier to desorption, if none lies in the way of adsorption", "eV": {"r²SCAN+rVV10": -0.96, "optB88-vdW": -1.02, "rev-vdW-DF2": -0.83, "RPBE": 0.13}, "agreement": "The slab's 3 methods with dispersion agree on the sign, and span 0.19 eV, or 20% of r²SCAN+rVV10's value. RPBE, without dispersion, has the opposite sign to r²SCAN+rVV10."}, "relaxed_poses_above_the_lowest_in_r²SCAN+rVV10_eV": "0.00, 0.00, 0.00, 0.00, 0.15, 0.34. These are the relaxations' own energies, before any search for a lower magnetic state.", "shortest_distances_Å": {"its Ru to the face's H": 2.69}, "states": {"the surface alone": {"bonded_neighbours_Å": {"Ti75": "O95 1.97, O100 1.97, O88 2.13, N68 2.03, N71 2.12, N63 2.12", "H89": "O88 0.96"}, "bader_charges_e": {"Ti75": 1.99, "H89": 0.61}, "work_function_eV": 3.53, "d_band_centres_from_the_fermi_level_eV": {"Ti75": 0.62}, "dipole_e_Å": 1.23}, "the free molecule": {"bonded_neighbours_Å": {"Ru113": "10 C at 2.18 to 2.18", "H120": "C115 1.08"}, "bader_charges_e": {"Ru113": 0.66, "H120": 0.04}, "homo_lumo_gap_eV": {"r²SCAN+rVV10": 4.29}}, "the bound molecule": {"bonded_neighbours_Å": {"Ti75": "O95 1.97, O100 1.98, O88 2.13, N68 2.04, N63 2.11, N71 2.12", "H89": "O88 0.98", "Ru113": "10 C at 2.17 to 2.19", "H120": "C115 1.08"}, "bader_charges_e": {"Ti75": 1.99, "H89": 0.61, "Ru113": 0.64, "H120": 0.08, "sum over the atoms from the gas": 0.03}, "work_function_eV": 3.45, "dipole_e_Å": 1.27}}, "vibrations": {"method": "r²SCAN+rVV10, harmonic, with imaginary wavenumbers written as negative", "moving_atoms": "C10H10Ru", "zero_point_energy_less_the_reactants_eV": 0.04, "wavenumbers_per_cm": [3233, 3233, 3223, 3222, 3220, 3219, 3210, 3209, 3206, 3206, 1436, 1436, 1434, 1434, 1385, 1383, 1364, 1364, 1278, 1278, 1122, 1119, 1085, 1075, 1071, 1062, 1027, 1018, 1018, 1005, 931, 918, 905, 894, 879, 857, 854, 850, 846, 835, 825, 823, 815, 814, 610, 607, 601, 600, 453, 452, 393, 391, 386, 331, 162, 154, 81, 75, 71, 57, 33, 25, 20]}, "positions_Å": "N63 -0.86 4.47 13.07; N68 -3.46 2.99 13.07; N71 -0.86 1.50 13.07; Ti75 -1.79 2.99 14.25; O88 0.00 2.99 15.40; H89 -0.01 2.99 16.38; O95 -2.59 1.49 15.26; O100 -2.59 4.48 15.27; Ru113 -0.01 2.99 19.06; C114 -1.26 1.46 18.12; C115 -1.98 2.70 18.15; C116 -2.14 3.10 19.51; C117 -1.53 2.10 20.33; C118 -0.99 1.09 19.48; H119 -0.99 0.90 17.24; H120 -2.34 3.25 17.28; H121 -2.64 3.99 19.86; H122 -1.48 2.11 21.41; H123 -0.46 0.20 19.79; C124 1.95 3.31 18.12; C125 2.13 2.88 19.47; C126 1.54 3.85 20.33; C127 0.99 4.88 19.51; C128 1.24 4.55 18.15; H129 2.29 2.79 17.24; H130 2.63 1.97 19.78; H131 1.51 3.81 21.41; H132 0.47 5.76 19.86; H133 0.95 5.14 17.29"}, "reactions": [{"sort": "exchange of its C₅H₅ with the face's O–H", "equation": "O–H* + RuCp₂ → O–Ru(C₅H₅)* + CpH", "reacting_bonds": {"where_the_path's_search_began": "at an OH bonded to three Ti, with that group's own hydrogen", "bonds_to_form": ["H97–C116", "Ru113–O96"], "bonds_to_break": ["O96–H97"], "bonds_free_to_break_or_stay": ["Ru113–C114", "Ru113–C115", "Ru113–C116", "Ru113–C117", "Ru113–C118"]}, "outcome": "Two saddles were found on the path.", "doubts": ["Some of these results are doubtful; see the notes after them."], "values": [{"quantity": "barrier, from the bound molecule to the highest saddle", "eV": {"r²SCAN+rVV10": 2.4, "optB88-vdW": 2.17, "rev-vdW-DF2": 2.34, "RPBE": 2.55}, "agreement": "The slab's 3 methods with dispersion span 0.23 eV, or 10% of r²SCAN+rVV10's value."}, {"quantity": "energy of the highest saddle, from the reactants apart", "eV": {"r²SCAN+rVV10": 1.44, "optB88-vdW": 1.16, "rev-vdW-DF2": 1.51, "RPBE": 2.68}, "agreement": "The slab's 3 methods with dispersion agree on the sign, and span 0.35 eV, or 24% of r²SCAN+rVV10's value. RPBE, without dispersion, has the same sign as r²SCAN+rVV10."}, {"quantity": "reaction energy with all the products on the surface, from the reactants apart", "eV": {"r²SCAN+rVV10": 1.01, "optB88-vdW": 0.75, "rev-vdW-DF2": 1.12, "RPBE": 2.49}, "agreement": "The slab's 3 methods with dispersion agree on the sign, and span 0.37 eV, or 37% of r²SCAN+rVV10's value. RPBE, without dispersion, has the same sign as r²SCAN+rVV10."}, {"quantity": "reaction energy with the by-product in the gas, from the reactants apart", "eV": {"r²SCAN+rVV10": 1.06, "optB88-vdW": 0.83, "rev-vdW-DF2": 1.06, "RPBE": 1.52}, "agreement": "The slab's 3 methods with dispersion agree on the sign, and span 0.23 eV, or 22% of r²SCAN+rVV10's value. RPBE, without dispersion, has the same sign as r²SCAN+rVV10."}, {"quantity": "desorption energy of the by-product, which includes the surface's relaxation afterwards, with no barrier searched for", "eV": {"r²SCAN+rVV10": 0.05, "optB88-vdW": 0.08, "rev-vdW-DF2": -0.06, "RPBE": -0.97}, "agreement": "The slab's 3 methods with dispersion disagree on the sign, and span 0.14 eV, about a value near zero. RPBE, without dispersion, has the opposite sign to r²SCAN+rVV10."}], "notes": ["Where two minima follow each other on the path, the saddle between them wasn't located. They can differ in conformation or in bonding."], "states": [{"state": "the path's start", "is": "a minimum", "energy_eV": -0.96, "lengths_Å": {"H97–C116": 2.64, "Ru113–O96": 3.67, "O96–H97": 0.98, "Ru113–C114": 2.17, "Ru113–C115": 2.18, "Ru113–C116": 2.19, "Ru113–C117": 2.19, "Ru113–C118": 2.18}, "bonded_neighbours_Å": {"O96": "H97 0.98, Ti81 2.13, Ti84 2.13, Ti80 2.13", "H97": "O96 0.98", "Ru113": "10 C at 2.17 to 2.19", "C114": "H119 1.08, C115 1.43, C118 1.43, Ru113 2.17", "C115": "H120 1.08, C116 1.43, C114 1.43, Ru113 2.18", "C116": "H121 1.08, C115 1.43, C117 1.43, Ru113 2.19", "C117": "H122 1.08, C118 1.43, C116 1.43, Ru113 2.19", "C118": "H123 1.08, C117 1.43, C114 1.43, Ru113 2.18"}, "bader_charges_e": {"O96": -1.33, "H97": 0.61, "Ru113": 0.64, "C114": -0.11, "C115": -0.11, "C116": -0.13, "C117": -0.13, "C118": -0.11, "sum over the atoms from the gas": 0.04}, "work_function_eV": 3.45, "dipole_e_Å": 1.27}, {"state": "saddle 1", "is": "a saddle", "energy_eV": 0.34, "lengths_Å": {"H97–C116": 1.37, "Ru113–O96": 3.59, "O96–H97": 1.98, "Ru113–C114": 2.2, "Ru113–C115": 2.18, "Ru113–C116": 2.16, "Ru113–C117": 2.18, "Ru113–C118": 2.2}, "angles_deg": {"O96–H97–C116": 129, "Ru113–C116–H97": 55, "H97–O96–Ru113": 16, "C114–Ru113–O96": 119, "C115–Ru113–O96": 83, "C116–Ru113–O96": 57, "C117–Ru113–O96": 82, "C118–Ru113–O96": 118}, "imaginary_wavenumber_per_cm": 146, "bonded_neighbours_Å": {"O96": "Ti81 1.99, Ti80 2.01, Ti84 2.02", "H97": "C116 1.37, Ru113 1.78", "Ru113": "H97 1.78, 10 C at 2.16 to 2.20", "C114": "H119 1.08, C115 1.42, C118 1.43, Ru113 2.20", "C115": "H120 1.08, C114 1.42, C116 1.46, Ru113 2.18", "C116": "H121 1.11, H97 1.37, C115 1.46, C117 1.46, Ru113 2.16", "C117": "H122 1.08, C118 1.41, C116 1.46, Ru113 2.18", "C118": "H123 1.08, C117 1.41, C114 1.43, Ru113 2.20"}, "bader_charges_e": {"O96": -1.26, "H97": 0.14, "Ru113": 0.74, "C114": -0.1, "C115": -0.11, "C116": -0.16, "C117": -0.1, "C118": -0.1}, "work_function_eV": 1.34, "dipole_e_Å": 2.35}, {"state": "intermediate 1", "is": "a minimum", "energy_eV": 0.34, "lengths_Å": {"H97–C116": 1.3, "Ru113–O96": 3.61, "O96–H97": 1.98, "Ru113–C114": 2.2, "Ru113–C115": 2.18, "Ru113–C116": 2.17, "Ru113–C117": 2.18, "Ru113–C118": 2.2}, "other_bonds_since_the_reactants": "H97–Ru113 formed"}, {"state": "intermediate 2", "is": "a minimum", "energy_eV": 0.23, "lengths_Å": {"H97–C116": 1.1, "Ru113–O96": 3.86, "O96–H97": 3.05, "Ru113–C114": 2.16, "Ru113–C115": 2.16, "Ru113–C116": 2.5, "Ru113–C117": 2.17, "Ru113–C118": 2.16}}, {"state": "saddle 2", "is": "a saddle", "energy_eV": 1.44, "lengths_Å": {"H97–C116": 1.09, "Ru113–O96": 2.78, "O96–H97": 2.91, "Ru113–C114": 2.67, "Ru113–C115": 3.04, "Ru113–C116": 2.93, "Ru113–C117": 2.22, "Ru113–C118": 2.16}, "angles_deg": {"O96–H97–C116": 117, "Ru113–C116–H97": 86, "H97–O96–Ru113": 65, "C114–Ru113–O96": 126, "C115–Ru113–O96": 101, "C116–Ru113–O96": 77, "C117–Ru113–O96": 81, "C118–Ru113–O96": 119}, "imaginary_wavenumber_per_cm": 110, "bonded_neighbours_Å": {"O96": "Ti81 2.02, Ti84 2.03, Ti80 2.05", "H97": "C116 1.09", "Ru113": "C126 2.10, C125 2.13, C127 2.15, C118 2.16, C124 2.18, C128 2.19, C117 2.22", "C114": "H119 1.08, C115 1.35, C118 1.46", "C115": "H120 1.08, C114 1.35, C116 1.49", "C116": "H97 1.09, H121 1.10, C115 1.49, C117 1.51", "C117": "H122 1.08, C118 1.41, C116 1.51, Ru113 2.22", "C118": "H123 1.08, C117 1.41, C114 1.46, Ru113 2.16"}, "bader_charges_e": {"O96": -1.26, "H97": 0.09, "Ru113": 0.77, "C114": -0.07, "C115": -0.07, "C116": 0.02, "C117": -0.14, "C118": -0.11}, "work_function_eV": 2.49, "dipole_e_Å": 1.76}, {"state": "the path's end", "is": "a minimum", "energy_eV": 1.01, "lengths_Å": {"H97–C116": 1.1, "Ru113–O96": 2.24, "O96–H97": 3.39, "Ru113–C114": 3.18, "Ru113–C115": 3.58, "Ru113–C116": 3.16, "Ru113–C117": 2.21, "Ru113–C118": 2.26}, "bonded_neighbours_Å": {"O96": "Ti84 2.07, Ti80 2.09, Ti81 2.10, Ru113 2.24", "H97": "C116 1.10", "Ru113": "C124 2.11, C126 2.13, C128 2.15, C125 2.16, C127 2.17, C117 2.21, C118 2.26, O96 2.24", "C114": "H119 1.08, C115 1.34, C118 1.47", "C115": "H120 1.08, C114 1.34, C116 1.50", "C116": "H97 1.10, H121 1.10, C115 1.50, C117 1.52", "C117": "H122 1.08, C118 1.40, C116 1.52, Ru113 2.21", "C118": "H123 1.08, C117 1.40, C114 1.47, Ru113 2.26"}, "bader_charges_e": {"O96": -1.28, "H97": 0.06, "Ru113": 0.84, "C114": -0.04, "C115": -0.05, "C116": 0.03, "C117": -0.15, "C118": -0.11}, "work_function_eV": 2.69, "dipole_e_Å": 1.66}, {"state": "the surface after the step", "is": "a minimum", "lengths_Å": {"Ru113–O96": 2.2}, "bonded_neighbours_Å": {"O96": "Ti80 2.03, Ti81 2.03, Ti84 2.03, Ru113 2.20", "Ru113": "C128 2.10, C126 2.10, C124 2.10, C127 2.11, C125 2.12, O96 2.20, O98 2.22, O100 2.22"}, "bader_charges_e": {"O96": -1.26, "Ru113": 0.94}, "work_function_eV": 3.29, "dipole_e_Å": 1.35, "other_bonds_since_the_reactants": "O98–Ru113 and O100–Ru113 formed"}, {"state": "the leaving gas", "is": "a molecule of C₅H₆", "lengths_Å": {"H97–C116": 1.1}, "bonded_neighbours_Å": {"H97": "C116 1.10", "C114": "H119 1.08, C115 1.35, C118 1.46", "C115": "H120 1.08, C114 1.35, C116 1.50", "C116": "H121 1.10, H97 1.10, C115 1.50, C117 1.50", "C117": "H122 1.08, C118 1.35, C116 1.50", "C118": "H123 1.08, C117 1.35, C114 1.46"}, "bader_charges_e": {"H97": 0.03, "C114": -0.04, "C115": -0.05, "C116": 0.02, "C117": -0.05, "C118": -0.04}, "homo_lumo_gap_eV": {"r²SCAN+rVV10": 4.15}}], "vibrations_at_its_top": {"method": "r²SCAN+rVV10, harmonic, with imaginary wavenumbers written as negative", "moving_atoms": "C10H11O3Ru", "zero_point_energy_less_the_reactants_eV": -0.02, "wavenumbers_per_cm": [3262, 3236, 3226, 3215, 3207, 3204, 3192, 3181, 3171, 3057, 2939, 1567, 1451, 1430, 1422, 1405, 1381, 1369, 1362, 1286, 1269, 1263, 1132, 1123, 1117, 1075, 1063, 1060, 1025, 1015, 996, 970, 960, 939, 935, 914, 910, 908, 860, 852, 835, 826, 818, 817, 794, 772, 721, 607, 573, 554, 494, 488, 437, 432, 426, 422, 408, 401, 397, 377, 369, 358, 353, 337, 228, 173, 119, 117, 93, 89, 52, 40, 31, 21, -157]}, "positions_Å": {"saddle 2": "Ti80 6.03 1.50 14.28; Ti81 3.45 2.98 14.33; Ti84 6.04 4.47 14.31; O96 5.16 2.99 15.39; H97 3.77 5.06 16.89; Ru113 5.23 2.70 18.16; C114 4.36 4.50 19.93; C115 3.51 5.05 19.03; C116 4.26 5.44 17.79; C117 5.64 4.88 18.03; C118 5.71 4.43 19.36; H119 4.09 4.13 20.91; H120 2.45 5.18 19.16; H121 4.31 6.54 17.66; H122 6.49 5.11 17.40; H123 6.61 4.28 19.95; C124 4.51 1.01 19.33; C125 5.66 1.60 19.93; C126 6.75 1.52 18.99; C127 6.26 0.85 17.83; C128 4.88 0.54 18.04; H129 3.52 0.97 19.76; H130 5.69 2.05 20.91; H131 7.76 1.86 19.15; H132 6.83 0.68 16.93; H133 4.22 0.11 17.30", "the surface after the step": "Ti80 6.03 1.48 14.32; Ti81 3.44 2.98 14.31; Ti84 6.04 4.49 14.13; O96 5.21 3.05 15.30; Ru113 6.02 4.46 16.79; C124 4.93 4.99 18.51; C125 6.24 5.58 18.57; C126 7.19 4.51 18.53; C127 6.49 3.26 18.46; C128 5.08 3.57 18.44; H129 3.99 5.52 18.48; H130 6.47 6.64 18.66; H131 8.27 4.63 18.50; H132 6.93 2.28 18.40; H133 4.28 2.86 18.30"}, "notes_on_the_results": {"doubts": ["A lower electronic state turned up at intermediate 2, and was relaxed there. The path itself was followed in a higher one."]}}, {"sort": "scission of one of its C–H bonds", "equation": "RuCp₂ → C₁₀H₉Ru* + H*, by C–H scission", "reacting_bonds": {"where_the_path's_search_began": "at a C bonded to two C, one H and one Ru, with the molecule's H brought to an O atom bonded to three Ti, and its C to an O atom bonded to three Ti", "bonds_to_form": ["H122–O92", "C117–O98"], "bonds_to_break": ["C117–H122"]}, "outcome": "One saddle was found on the path.", "doubts": ["Some of these results are doubtful; see the notes after them."], "values": [{"quantity": "barrier, from the bound molecule to the highest saddle", "eV": {"r²SCAN+rVV10": 3.69, "optB88-vdW": 3.48, "rev-vdW-DF2": 3.4, "RPBE": 3.92}, "agreement": "The slab's 3 methods with dispersion span 0.29 eV, or 8% of r²SCAN+rVV10's value."}, {"quantity": "energy of the highest saddle, from the reactants apart", "eV": {"r²SCAN+rVV10": 2.73, "optB88-vdW": 2.46, "rev-vdW-DF2": 2.58, "RPBE": 4.05}, "agreement": "The slab's 3 methods with dispersion agree on the sign, and span 0.27 eV, or 10% of r²SCAN+rVV10's value. RPBE, without dispersion, has the same sign as r²SCAN+rVV10."}, {"quantity": "reaction energy with all the products on the surface, from the reactants apart", "eV": {"r²SCAN+rVV10": 1.12, "optB88-vdW": 0.96, "rev-vdW-DF2": 1.07, "RPBE": 2.58}, "agreement": "The slab's 3 methods with dispersion agree on the sign, and span 0.16 eV, or 14% of r²SCAN+rVV10's value. RPBE, without dispersion, has the same sign as r²SCAN+rVV10."}], "states": [{"state": "the saddle", "is": "a saddle", "energy_eV": 2.73, "lengths_Å": {"H122–O92": 2.11, "C117–O98": 1.38, "C117–H122": 1.37}, "angles_deg": {"C117–H122–O92": 134, "H122–C117–O98": 96}, "imaginary_wavenumber_per_cm": 614, "bonded_neighbours_Å": {"O92": "Ti82 1.99, Ti81 1.99, Ti78 2.00", "O98": "C117 1.38, Ti84 2.15, Ti73 2.17, Ti82 2.19", "C117": "H122 1.37, O98 1.38, C118 1.48, C116 1.48, Ru113 2.22", "H122": "C117 1.37, Ru113 1.74"}, "bader_charges_e": {"O92": -1.26, "O98": -1.27, "C117": 0.52, "H122": 0.05, "sum over the atoms from the gas": 0.94}, "moments_muB": {"cell": 0.45, "O92": 0.0, "O98": 0.02, "C117": 0.04, "H122": 0.02}, "work_function_eV": 1.86, "dipole_e_Å": 2.08, "other_bonds_since_the_reactants": "Ru113–H122 formed"}, {"state": "the path's end", "is": "a minimum", "energy_eV": 1.12, "lengths_Å": {"H122–O92": 0.98, "C117–O98": 1.36, "C117–H122": 2.85}, "bonded_neighbours_Å": {"O92": "H122 0.98, Ti82 2.08, Ti81 2.11, Ti78 2.12", "O98": "C117 1.36, Ti82 2.17, Ti84 2.18, Ti73 2.19", "C117": "O98 1.36, C118 1.43, C116 1.43, Ru113 2.27", "H122": "O92 0.98"}, "bader_charges_e": {"O92": -1.33, "O98": -1.33, "C117": 0.52, "H122": 0.58, "sum over the atoms from the gas": 1.23}, "work_function_eV": 2.35, "dipole_e_Å": 1.84}], "notes_on_the_results": {"doubts": ["The single point of the saddle has a force of 0.14 eV/Å, where the run that made its structure had 0.01. That run had no spin, and the single point has moments."]}}], "rates": {"about": "Rates are by transition-state theory, from each named method's energies on r²SCAN+rVV10's structures, with a value for each temperature. The spread is the range of the methods' logarithms. rev-vdW-DF2 and optB88-vdW are close kin, so their agreement shows little. Gases are ideal, with their translation, rigid rotation, symmetry number and spin. Calculated vibrations are r²SCAN+rVV10's harmonic ones, of the whole molecule and of the surface's light atoms that it engages. A small imaginary one counts as real, and any under 50 cm⁻¹ is raised to that. Estimated vibrations come from a rule of ours, which turns a gas's rigid motions into soft vibrations and is fitted to calculated ones, so their prefactors are only typical ones. On 919 calculated states, most of them outside that fit, it misses the free energy's thermal part by 12% on average (about 13-fold in a rate at 280 °C), and by far more with bulky ligands, so it's shifted to match a like calculated state where there is one. Every site is taken to cover 0.2 nm², to match the calculated one, to ignore its neighbours and to trap each molecule that strikes it while it's empty. Desorption follows from that by detailed balance. “At once” marks a constant over kT/h, about 10¹³ s⁻¹, where this theory fails and no spread is given. A reaction's rate is how fast an unreacted site is converted for good, if that were its only reaction. A product can fall back until its by-product leaves, or until a further step uses it up, which is assumed to take a second. Only the time that a site spends unreacted is counted, so a rate can exceed that step's. The rate includes the wait for a molecule, so it can't exceed the collisions, and methods that all reach that limit may still differ on the barrier. Tunnelling, other conformers and a weakly bound molecule's free gliding are left out, so the spread isn't the whole error. These are single steps on an ideal face, and not rates of growth.", "celsius": [150, 250, 350, 450], "gas_pressure_Pa": 10, "log10_collisions_with_a_site_per_second": [4.2, 4.2, 4.1, 4.1], "the_whole_molecule": {"vibrations": "calculated", "entropy_of_adsorption_J_per_mol_K_at_250_C_and_1_bar": -166, "desorption": {"log10_prefactor_per_second_at_250_C": 16.6, "arrhenius_activation_energy_eV_at_250_C": {"r²SCAN+rVV10": 0.84, "rev-vdW-DF2": 0.7, "optB88-vdW": 0.9}, "log10_rate_constant_per_second": {"r²SCAN+rVV10": [6.6, 8.5, 9.8, 10.7], "rev-vdW-DF2": [8.2, 9.8, 10.9, 11.7], "optB88-vdW": [5.9, 8.0, 9.3, 10.3], "spread": [2.3, 1.8, 1.6, 1.4]}}, "log10_share_of_sites_taken_if_it_did_not_react": {"r²SCAN+rVV10": [-2.4, -4.3, -5.7, -6.6], "rev-vdW-DF2": [-4.0, -5.7, -6.8, -7.6], "optB88-vdW": [-1.7, -3.8, -5.2, -6.2], "spread": [2.3, 1.9, 1.6, 1.4]}}, "reactions": [{"equation": "O–H* + RuCp₂ → O–Ru(C₅H₅)* + CpH", "vibrations": "calculated", "over_its_transition_state_from_the_bound_molecule": {"log10_prefactor_per_second_at_250_C": 13.0, "arrhenius_activation_energy_eV_at_250_C": {"r²SCAN+rVV10": 2.36, "rev-vdW-DF2": 2.3, "optB88-vdW": 2.13}, "log10_rate_constant_per_second": {"r²SCAN+rVV10": [-15.1, -9.7, -6.1, -3.4], "rev-vdW-DF2": [-14.3, -9.1, -5.6, -3.0], "optB88-vdW": [-12.4, -7.5, -4.2, -1.8], "spread": [2.7, 2.2, 1.9, 1.6]}}, "log10_reverse_rate_constant_per_second": {"r²SCAN+rVV10": [8.2, 9.2, 9.8, 10.3], "rev-vdW-DF2": [8.6, 9.5, 10.1, 10.5], "optB88-vdW": [8.6, 9.4, 10.0, 10.5], "spread": [0.4, 0.3, 0.3, 0.2]}, "desorption_of_its_by_product": "at once", "log10_chance_that_a_colliding_molecule_reacts_before_it_leaves": {"r²SCAN+rVV10": [-21.7, -18.2, -15.9, -14.1], "rev-vdW-DF2": [-22.6, -18.9, -16.5, -14.7], "optB88-vdW": [-18.3, -15.5, -13.6, -12.2], "spread": [4.3, 3.4, 2.9, 2.5]}, "log10_rate_per_site_per_second_if_it_were_the_only_reaction": {"r²SCAN+rVV10": [-17.5, -14.1, -11.7, -10.0], "rev-vdW-DF2": [-18.3, -14.8, -12.3, -10.5], "optB88-vdW": [-14.1, -11.3, -9.4, -8.0], "spread": [4.2, 3.5, 2.9, 2.5]}}, {"equation": "RuCp₂ → C₁₀H₉Ru* + H*, by C–H scission", "note": "By r²SCAN+rVV10 at 450 °C its product mostly falls back, so its rate rests on the assumed further step, and would be higher if that is quicker.", "vibrations": "calculated and estimated", "over_its_transition_state_from_the_bound_molecule": {"log10_prefactor_per_second_at_250_C": 13.0, "log10_rate_constant_per_second": {"r²SCAN+rVV10": [-29.8, -21.6, -16.0, -12.0], "rev-vdW-DF2": [-26.3, -18.8, -13.7, -10.0], "optB88-vdW": [-27.3, -19.6, -14.3, -10.6], "spread": [3.5, 2.8, 2.3, 2.0]}}, "log10_rate_per_site_per_second_if_it_were_the_only_reaction": {"r²SCAN+rVV10": [-32.1, -25.9, -22.1, -20.6], "rev-vdW-DF2": [-30.3, -24.5, -21.5, -20.3], "optB88-vdW": [-29.0, -23.4, -20.6, -19.5], "spread": [3.1, 2.5, 1.5, 1.1]}}]}, "run_times": ["placing of the adsorbate's starts, by geometry alone: 3 s on 4 vCPUs (AMD EPYC).", "relaxations with a learned potential, and not DFT, 2 runs (133 atoms): 3 to 39 s each on one shared H100.", "anneals by molecular dynamics, and relaxations with a learned potential, and not DFT, 3 runs (122 to 133 atoms): 25 to 60 s each on one shared H100.", "search for poses with the learned potential PET-MAD-S 1.6.0 and D3 (133 atoms): 918 s on 16 vCPUs (Intel Xeon).", "r²SCAN+rVV10 relaxation, with the learned potential PET-MAD choosing the steps, 12 runs (112 to 133 atoms): 124 to 1,873 s each on 16 vCPUs (AMD EPYC, Intel Xeon).", "r²SCAN+rVV10 single point, with a search for lower electronic states, 16 runs (112 to 133 atoms): 507 to 1,789 s each on 16 vCPUs (AMD EPYC).", "r²SCAN+rVV10 relaxation of a molecule in the DFT code, with the learned potential PET-MAD choosing the steps, 2 runs (11 to 21 atoms): 28 to 58 s each on 8 vCPUs (AMD EPYC).", "r²SCAN+rVV10 single point of a molecule in the DFT code, with a search for lower electronic states, 2 runs (11 to 21 atoms): 58 to 63 s each on 8 vCPUs (AMD EPYC).", "search for the step's paths with the learned potential PET-MAD and D3(BJ), 2 runs (133 atoms): 5,378 to 6,925 s each on 16 vCPUs (AMD EPYC).", "r²SCAN+rVV10 search for saddles and their ends in the DFT code, with the learned potential PET-MAD choosing the steps, 2 runs (133 atoms): 7,971 to 18,761 s each on 16 vCPUs (AMD EPYC).", "r²SCAN+rVV10 relaxation, with the learned potential PET-MAD choosing the steps (133 atoms): 1,078 s on 32 vCPUs (AMD EPYC).", "r²SCAN+rVV10 single point, with a search for lower electronic states (133 atoms): 328 s on 32 vCPUs (AMD EPYC).", "rev-vdW-DF2 single point of a molecule in the DFT code, with a search for lower electronic states, 2 runs (11 to 21 atoms): 24 to 28 s each on 8 vCPUs (AMD EPYC).", "optB88-vdW single point of a molecule in the DFT code, with a search for lower electronic states, 2 runs (11 to 21 atoms): 22 to 28 s each on 8 vCPUs (AMD EPYC).", "RPBE single point of a molecule in the DFT code, with a search for lower electronic states, 2 runs (11 to 21 atoms): 17 to 18 s each on 8 vCPUs (AMD EPYC).", "rev-vdW-DF2 single point, with a search for lower electronic states, 2 runs (112 to 133 atoms): 263 to 678 s each on 16 vCPUs (AMD EPYC).", "optB88-vdW single point, with a search for lower electronic states, 2 runs (112 to 133 atoms): 258 to 490 s each on 16 vCPUs (AMD EPYC).", "RPBE single point, with a search for lower electronic states, 2 runs (112 to 133 atoms): 255 to 431 s each on 16 vCPUs (AMD EPYC).", "rev-vdW-DF2 single points on 5 structures in the DFT code, with a search for lower electronic states (133 atoms): 3,054 s on 16 vCPUs (AMD EPYC).", "optB88-vdW single points on 5 structures in the DFT code, with a search for lower electronic states (133 atoms): 2,576 s on 16 vCPUs (AMD EPYC).", "RPBE single points on 5 structures in the DFT code, with a search for lower electronic states (133 atoms): 2,399 s on 16 vCPUs (AMD EPYC).", "rev-vdW-DF2 single points on 3 structures in the DFT code, with a search for lower electronic states (133 atoms): 1,066 s on 32 vCPUs (Intel Xeon).", "optB88-vdW single points on 3 structures in the DFT code, with a search for lower electronic states (133 atoms): 844 s on 32 vCPUs (Intel Xeon).", "RPBE single points on 3 structures in the DFT code, with a search for lower electronic states (133 atoms): 1,531 s on 32 vCPUs (Intel Xeon).", "r²SCAN+rVV10 force constants by finite differences in the DFT code, 10 runs (112 to 133 atoms): 1,304 to 6,720 s each on 16 vCPUs (AMD EPYC, Intel Xeon).", "r²SCAN+rVV10 force constants by finite differences in the DFT code, 2 runs (11 to 21 atoms): 624 to 819 s each on 8 vCPUs (AMD EPYC, Intel Xeon)."]}